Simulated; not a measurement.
{"formula": "Hf2Nb3P2", "space_group": "C2/m", "property": "electric field gradients and quadrupole couplings", "method": {"name": "r²SCAN", "program": "dft", "known_error": "In our tests on 74 crystals, 83 quadrupole couplings of various elements lay typically 10% from the measured ones, and within 25% four times in five, though small ones can be far off."}, "notes": ["The gradients are for atoms at rest. Vzz is the tensor's principal value of largest size. A coupling is the size of eQVzz/h, for the isotope's tabulated quadrupole moment Q (Stone, IAEA, INDC(NDS)-0833, 2021). A site's number counts its element's sites in the structure's order.", "Spin–orbit coupling is left out, which can move the gradients at and beside Hf. In our tests it moved some heavy elements' by next to nothing, and Bi's in Bi₂Se₃ by over half."], "caution": "Some of these results are doubtful; see the notes after them.", "values": {"sites": {"Hf": {"Vzz_1e21_V_per_m2": -14.0, "asymmetry": 0.42, "isotope": "177Hf", "quadrupole_coupling_size_MHz": 1141, "highest_NQR_line_MHz": 240}, "Nb1": {"Vzz_1e21_V_per_m2": -11.6, "asymmetry": 0.53, "Vzz_axis": "at 72° to its shortest bond (to P)", "isotope": "93Nb", "quadrupole_coupling_size_MHz": 89.7, "highest_NQR_line_MHz": 14.6}, "Nb2": {"Vzz_1e21_V_per_m2": 6.41, "asymmetry": 0.96, "Vzz_axis": "along b", "isotope": "93Nb", "quadrupole_coupling_size_MHz": 49.6, "highest_NQR_line_MHz": 7.61}, "P": {"Vzz_1e21_V_per_m2": 2.3, "asymmetry": 0.58}}}, "structure": {"cell": {"a": 9.94, "b": 3.56, "c": 7.413, "beta": 112.26}, "sites": [["Hf", "4i", 0.3642, 0, 0.1956], ["Nb", "2a", 0, 0, 0], ["Nb", "4i", 0.1285, 0, 0.4396], ["P", "4i", 0.3341, 0, 0.7834]], "relaxed_in": "r²SCAN", "starting_structure": "a calculated one from the Alexandria database"}, "ground_state": {"method": "r²SCAN", "program": "dft", "energy_above_hull_meV_per_atom": 100, "magnetic_order": "none"}, "notes_on_the_results": {"notes": ["By Löwdin's projections, Nb1's d orbitals hold 4.51 electrons, and dxy + dx²−y² − (dxz + dyz)/2 − dz² is −0.19, with z along the axis of Vzz; Nb2's d orbitals hold 4.38 electrons, and dxy + dx²−y² − (dxz + dyz)/2 − dz² is +0.08, with z along the axis of Vzz. These counts move charge from anions to cations, so they compare only between sites with like neighbours, and to about 0.03 electron. A positive imbalance makes Vzz more positive, but uneven p orbitals, which aren't counted, often outweigh it.", "At Hf and P, a coarser mesh of k-points may change the gradient by up to a quarter, or by 0.04 × 10²¹ V/m² where it is small.", "Where the asymmetry is near 1, Vzz's sign and axis say little."]}, "run_times": {"this_property": ["r²SCAN single point with electric field gradients, 2 runs (7 atoms): 18 s (1,617 k-points) and 24 s (3,240 k-points) on 16 vCPUs (AMD EPYC).", "r²SCAN single point (7 atoms, 735 k-points): 12 s on 16 vCPUs (AMD EPYC).", "Together these used 14 vCPU-minutes."]}}